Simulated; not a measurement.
{"fragment": "CH3CHC", "formula": "C3H4", "face": "IrSi(011)", "about": "Part of a network of reactions for the thermal atomic layer deposition of IrSi on itself. The slab was cut from the crystal at rev-vdW-DF2's lattice (a = 5.556, b = 3.295, c = 6.265 Å), and is 7.4 Å thick, with its lowest 50% of atoms held and Si outermost. In rev-vdW-DF2 it had the lowest surface energy, by only 1 to 3%, of 38 endings of 9 low-index faces that aren't polar, each in its smallest cell, at chemical potentials midway between those of the film's equilibria with its two neighbouring solids. In rev-vdW-DF2's tests of this slab with Cl, CO and an adatom, a finer k-mesh than the energies' moved an energy of adsorption by up to 0.03 eV (1.6%), and more held layers by 0.07 eV (4.1%), where the percentages are of those energies' mean size.", "method": "Plane-wave PAW DFT. rev-vdW-DF2 made the structures and vibrations, from starts that learned potentials proposed, and r²SCAN+rVV10, optB88-vdW and RPBE are single points on those structures. optB88-vdW is close kin to rev-vdW-DF2, so their agreement shows little, and RPBE has no dispersion, so it binds large fragments too weakly. A star marks what is adsorbed. Each fragment is alone in its cell on a clean face, where a film that grows is crowded and rough. Energies are electronic, with no zero-point energy unless they say so. The slab is Ir48Si48, with its lowest 48 atoms held, in a cell of 1.57 nm² by 25 Å, with a dipole correction. Its k-mesh is 2×2 shifted for structures and 2×2 shifted for energies, which are extrapolated from a Gaussian smearing of 0.2 eV. Each energy had a search for lower electronic states. rev-vdW-DF2's also tested for a magnet, and the other methods have spin only where it found one. Free molecules and solids were relaxed in rev-vdW-DF2 too, in cells and meshes of their own, and each method has one cutoff for them and the slab. Atoms count as bonded within 1.22 times the sum of their covalent radii plus 0.1 Å, and hollows of different stacking aren't told apart. Wavenumbers are with the slab held still, so by the reduced mass the stretch of a bond to one of its atoms is too low, by up to about half where that atom is much the lighter.", "search": "The learned potential PET-MAD relaxed 112 starts, which were made by docking it at random sites. It then tried 64 changes to the lowest. Another learned potential relaxed 144 more starts. DFT relaxed 5 of the proposed structures.", "known_errors": ["Against 9 binding energies of H, O and small molecules on Ru, Rh and Ir, derived from measurements, the mean absolute error was 0.33 eV (29% of the mean size) in rev-vdW-DF2, 0.49 (43%) in r²SCAN+rVV10, 0.33 (29%) in optB88-vdW and 0.29 (25%) in RPBE. In rev-vdW-DF2, all of them were too strong. RPBE's error is mostly that of NH₃ and two alkanes, which it binds too weakly or not at all. In rev-vdW-DF2, 7 differences between them of over 0.2 eV (0.61 on average) were 25% off, and 100% had the right sign. So rev-vdW-DF2 missed our pass mark (0.2 eV and 25%, with differences under 50% off and 85% right in sign). Trends between faces are barely tested. No measured case had a halogen, a precursor or a large ligand, or was on Mo or a compound.", "A random 75 early fragments were searched again, about three times as hard and from another seed. In rev-vdW-DF2 that found a state over 0.1 eV lower (3% of a mean formation energy) in 6 of them, by at most 0.8 eV. The larger ones among them had had about 50 to 65 starts on PET-MAD, where later ones have 112."], "formation_energy_eV": {"reaction": "3 CH4(g) → CH3CHC* + 4 H2(g)", "rev-vdW-DF2": 2.92, "r²SCAN+rVV10": 3.25, "optB88-vdW": 2.93, "RPBE": 3.79, "range": "0.87 eV, 27% of their mean size (0.33 eV without RPBE)", "signs": "agree"}, "in_rev-vdW-DF2": {"bonded": "C to 2 Ir and 1 Si; C to 1 Si", "bonds_to_the_slab_Å": {"C1–Ir(s)": [1.97, 1.99], "C1–Si(s)": [2.4], "C2–Si(s)": [2.06]}, "own_bonds_Å": {"C1–C2": 1.44, "C2–H3": 1.11, "C2–C4": 1.51, "C4–H5": 1.1, "C4–H6": 1.1, "C4–H7": 1.1}, "bader_charge_e": -0.62, "bader_charges_e": {"C1": -0.33, "C2": -0.42, "H3": 0.06, "C4": 0.03, "H5": 0.02, "H6": 0.01, "H7": 0.01}, "work_function_eV": {"clean": 4.95, "with_it": 4.68}, "d_band_centre_of_the_bonded_atoms_when_clean_eV": -2.11, "largest_move_of_a_slab_atom_Å": 0.39, "wavenumbers_cm-1": "105 142 171 280 355 431 505 609 768 926 1021 1047 1165 1308 1353 1431 1435 2927 2936 2999 3013", "poses_and_their_eV_above_it_on_the_structures_mesh": [["C to 2 Ir and 1 Si; C to 1 Si", 0.0], ["C to 2 Ir and 2 Si; C to 1 Si", 0.1], ["C to 2 Ir and 2 Si; C to 1 Si", 0.12], ["C to 2 Ir and 1 Si; C to 1 Ir", 0.2], ["C to 1 Ir and 1 Si", 0.28]], "structure_Å": "C1 0.00 0.00 0.77; C2 -1.01 -0.24 1.76; H3 -1.31 0.70 2.25; C4 -0.93 -1.43 2.70; H5 -0.73 -2.35 2.13; H6 -1.87 -1.55 3.25; H7 -0.12 -1.30 3.44; Ir(s) -0.37 1.11 -0.85; Ir(s) 1.52 -0.78 -0.22; Si(s) -2.33 -0.13 0.19"}, "run_times": ["a search for a fragment's poses with the learned potential PET-MAD (103 atoms): 467 s on 16 vCPUs (AMD EPYC).", "relaxations with a learned potential, and not DFT (103 atoms): 24 s on one shared H100.", "rev-vdW-DF2 relaxation of a slab, 6 runs (96 to 103 atoms): 55 to 215 s each on 16 vCPUs (AMD EPYC).", "rev-vdW-DF2 single point on a slab, with a search for lower electronic states, 3 runs (96 to 103 atoms): 29 to 1,199 s each on 16 vCPUs (AMD EPYC, Intel Xeon).", "r²SCAN+rVV10 single point on a slab, with a search for lower electronic states, 2 runs (96 to 103 atoms): 116 to 527 s each on 16 vCPUs (AMD EPYC, Intel Xeon).", "optB88-vdW single point on a slab, with a search for lower electronic states, 2 runs (96 to 103 atoms): 31 to 37 s each on 16 vCPUs (AMD EPYC).", "RPBE single point on a slab, with a search for lower electronic states, 2 runs (96 to 103 atoms): 21 to 27 s each on 16 vCPUs (AMD EPYC).", "rev-vdW-DF2 force constants of an adsorbate by finite differences in the DFT code, 2 runs (103 atoms): 1,152 to 1,404 s each on 16 vCPUs (Intel Xeon)."]}